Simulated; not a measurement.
{"formula": "KVO2(SeO4)·3H2O", "space_group": "P2_1", "property": "Seebeck coefficient against doping and temperature", "of": {"carriers": "holes"}, "method": {"name": "Boltzmann equation at a constant relaxation time, on HSE06's bands with spin–orbit coupling, as our own script fitted them to its levels and r²SCAN's", "program": "The DFT code and BoltzTraP2 26.3.1", "known_error": "In our only tests with gaps over 1 eV in r²SCAN, on three oxides and TiCoSb, whose gaps reach 2.2 eV, it fell short of all 14 measured coefficients, typically by a third. Our checks add no k-points between the lines that a note describes, so a value can occasionally be off by several times what they show, above all where many bands cross near an edge, as in a supercell."}, "notes": ["Each mass is that of one parabolic band with as many holes and the same conductivity or Seebeck coefficient.", "The values without an axis are for grains of all orientations side by side. In so low a symmetry the axes are the conductivity's principal ones, which are found anew at each doping and temperature.", "While one sign of carrier conducts, the coefficient depends on how the relaxation time changes with energy, and not on its length. The second set of values has scattering in proportion to the density of states, which in doped crystals missed measurements by more, nearly always falling short, and sometimes had the wrong sign.", "Doping only moves the Fermi level in the static crystal's bands, which is crude at 10²¹ per cm³. Phonon drag and polarons are left out, and whether the crystal can be so doped or so heated isn't calculated.", "The remaining notes are on the crystal's structure and ground state.", "In a chromate or an alkali metal's vanadate, the gap in r²SCAN can be too wide, as four were by 15 to 23% in our tests."], "caution": "Some of these results are doubtful; see the notes after them.", "structure": {"cell": {"a": 6.36, "b": 9.784, "c": 6.654, "beta": 107.19}, "sites": [["K", "2a", 0.185, 0.0035, 0.1781], ["V", "2a", 0.1196, 0.3487, 0.3868], ["H", "2a", 0.0355, 0.1164, 0.6537], ["H", "2a", 0.1809, 0.6194, 0.2698], ["H", "2a", 0.2673, 0.5573, 0.6938], ["H", "2a", 0.3098, 0.4246, 0.8178], ["H", "2a", 0.3914, 0.6843, 0.0844], ["H", "2a", 0.4785, 0.206, 0.6853], ["Se", "2a", 0.42, 0.8535, 0.7329], ["O", "2a", 0.0451, 0.2967, 0.1462], ["O", "2a", 0.0574, 0.5613, 0.2831], ["O", "2a", 0.1687, 0.8765, 0.5642], ["O", "2a", 0.1893, 0.208, 0.5261], ["O", "2a", 0.2038, 0.4664, 0.6964], ["O", "2a", 0.374, 0.7159, 0.2167], ["O", "2a", 0.4255, 0.4084, 0.415], ["O", "2a", 0.4595, 0.692, 0.7906], ["O", "2a", 0.4589, 0.9501, 0.938]], "relaxed_in": "r²SCAN", "starting_structure": "a calculated one from the Materials Project"}, "values": {"net_doping_per_cm3": [1e+18, 1e+19, 1e+20, 1e+21], "seebeck_coefficient_microvolt_per_K": {"300 K": [781, 582, 383, 179], "600 K": [794, 596, 396, 191], "900 K": [820, 621, 422, 221]}, "seebeck_coefficient_with_scattering_by_density_of_states_microvolt_per_K": {"300 K": [774, 576, 377, 173], "600 K": [797, 598, 400, 196], "900 K": [847, 648, 450, 254]}, "seebeck_coefficient_by_axis_microvolt_per_K": {"best conducting": {"300 K": [775, 576, 377, 172], "600 K": [787, 589, 390, null], "900 K": [null, null, null, null]}, "second": {"300 K": [784, 586, 387, 186], "600 K": [802, 604, 405, 201], "900 K": [842, 644, 445, 249]}, "third": {"300 K": [803, 604, 405, 197], "600 K": [805, 606, 407, 202], "900 K": [842, 643, 445, 244]}}, "conductivity_over_relaxation_time_1e18_per_ohm_m_s": {"300 K": [0.00059, 0.0059, 0.058, 0.52], "600 K": [0.0003, 0.003, 0.03, 0.27], "900 K": [0.00021, 0.0021, 0.021, 0.19]}, "conductivity_over_relaxation_time_by_axis_1e18_per_ohm_m_s": {"best conducting": {"300 K": [0.0011, 0.011, 0.11, 0.94], "600 K": [0.00053, 0.0053, 0.053, null], "900 K": [null, null, null, null]}, "second": {"300 K": [0.00046, 0.0046, 0.045, 0.41], "600 K": [0.00025, 0.0025, 0.025, 0.23], "900 K": [0.00019, 0.0019, 0.018, 0.17]}, "third": {"300 K": [0.00023, 0.0023, 0.023, 0.21], "600 K": [0.00013, 0.0013, 0.013, 0.12], "900 K": [0.0001, 0.001, 0.01, 0.093]}}, "fermi_level_below_the_valence_band_top_eV": {"300 K": [-0.21, -0.15, -0.09, -0.02], "600 K": [-0.44, -0.32, -0.2, -0.08], "900 K": [-0.68, -0.5, -0.32, -0.13]}, "conductivity_mass_in_electron_masses": {"300 K": [48, 48, 48, 54], "600 K": [92, 93, 93, 100], "900 K": [130, 130, 130, 140]}, "seebeck_mass_in_electron_masses": {"300 K": [9.3, 9.2, 9.1, 8.0], "600 K": [5.1, 5.1, 5.1, 4.5], "900 K": [4.2, 4.2, 4.1, 3.8]}, "highest_power_factor_over_relaxation_time_1e10_W_per_m_K2_s": {"300 K": 1.7, "600 K": 1.0, "900 K": 0.96}, "doping_at_that_power_factor_per_cm3": {"300 K": 8e+20, "600 K": 9e+20, "900 K": 1e+21}, "seebeck_coefficient_at_that_power_factor_microvolt_per_K": {"300 K": 200, "600 K": 206, "900 K": 221}, "gap_of_these_bands_eV": 4.6}, "ground_state": {"method": "r²SCAN", "program": "dft", "energy_above_hull_meV_per_atom": 3, "magnetic_order": "none"}, "notes_on_the_results": {"notes": ["The holes are so heavy that they may hop rather than move in bands, which the calculation assumes.", "The bands are r²SCAN's, corrected by a fit to HSE06's own levels at 37 k-points. Near the edges the fit misses a point that is left out of it by about 2 meV, on average.", "The bands have a gap of 4.60 eV, against a gap of 3.25 eV in r²SCAN with spin–orbit coupling.", "Within 0.3 eV of their top, the valence bands have maxima at the zone-boundary point k = (0, 0, 0.5) (one valley), at the zone-boundary point k = (0, 0.5, 0) (one valley, in one spin–orbit branch, 0.03 eV lower) and at the zone-boundary point k = (0.5, 0.5, 0) (one valley, in one spin–orbit branch, 0.03 eV lower). Here k is in the reciprocal axes of the conventional cell. Valleys with a barrier of under 15 meV between them count as one. Where the coupling parts the spins, a valley that is named for a point may lie beside it. Where two bands cross, the interpolation can make the crossing look like a valley.", "The sums count the calculated bands' states within 1.2 eV of the band edges, with BoltzTraP2's limit on the Fermi function's argument (fd._FD_XMAX) set to 60. For the second set, our script finds the mean squared velocity at each energy in bins of 0.005 meV, on up to eight randomly shifted k-meshes.", "BoltzTraP2 interpolated the bands from 294 k-points that symmetry leaves distinct, and misses further points near the edges by about 1 meV. The crystal's lattice planes lie up to 9.8 Å apart, so each k-point near a band edge was put on a line of 12 across the zone, at right angles to those planes. As a check, the sums were repeated with lines of half as many, and with a Fourier series that is smoother from one line to the next, each time with other random shifts. That changes the given tables of Seebeck coefficients and conductivities by 5% or less, with a coefficient's size taken as at least 86 μV/K and at most 500. Any that it changes by over 5%, or doesn't give, is null, as is an axis's coefficient wherever its conductivity is. So is any mass or power factor that rests on one, or itself changes by over 10%, or whose best doping isn't settled.", "The highest power factor is sought among the dopings of 10¹⁷ to 10²¹ per cm³ that give the coefficient the carriers' own sign, and leave the Fermi level within 0.5 eV of the gap. At 900 K it is still rising at one of those limits."]}, "run_times": {"this_property": ["r²SCAN+SOC single point with band energies, 5 runs (36 atoms, 24 k-points): from 21 s (bands at 17 k-points) to 2.0 min (bands at 36 k-points) on 16 vCPUs, summing to 4.5 min.", "Gaussian-process model of a hybrid's correction to the bands, 3 runs: 1 to 3 s each on 4 vCPUs (AMD EPYC), summing to 6 s.", "HSE06+SOC single point with band energies, 4 runs (36 atoms, 12 k-points, light settings): from 3.0 min (bands at 6 k-points) to 6.0 min (bands at 9 k-points) on 32 vCPUs (Intel Xeon), summing to 17 min.", "r²SCAN+SOC single point with band energies, 3 runs (36 atoms, 24 k-points): from 64 s to 3.6 min (both of those: bands at 58 k-points) on 16 vCPUs (Intel Xeon), summing to 7.2 min.", "BoltzTraP2, band interpolation and Boltzmann transport, 3 runs (36 atoms, 44 bands): from 30 s (294 irreducible k-points) to 45 s (152 irreducible k-points) on 4 vCPUs (AMD EPYC), summing to 1.8 min.", "BoltzTraP2, band interpolation and search for valleys (36 atoms, 44 bands, 127 irreducible k-points): 4 s on 4 vCPUs (AMD EPYC).", "Together these used 12 vCPU-hours."]}}